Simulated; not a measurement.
{"formula": "Pb3Bi2Se6", "space_group": "R-3m", "property": "refractive index and optical absorption", "method": {"name": "r²SCAN+rVV10 by independent particles, moved to HSE06's gap, without excitons, local fields, phonons or spin–orbit coupling", "program": "dft", "known_error": "In our test on PbTe, whose gap spin–orbit coupling nearly closes, this method falsely made it a solar cell of 28% efficiency."}, "notes": ["Local fields would lower the index and the absorption most for light polarised perpendicular to its layers. In our tests on four layered semiconductors, that index less the one within the layers was 0.2 to 0.6 too high, so a large birefringence may be half the real one, and a small one many times too small or of the wrong sign. If p, d or f levels of Pb and Bi form a band edge, spin–orbit coupling mixes them, which can brighten a weak or forbidden transition, though not one that parity forbids, and can shrink the spread between polarisations.", "The onsets share the error of HSE06's gap. In our tests on 56 compounds of Tl, Pb or Bi, HSE06 without spin–orbit coupling missed the measured gap by 0.5 eV on average, and was usually too wide.", "Coordinates of k are in the reciprocal axes of the conventional cell.", "The remaining notes are on the crystal's structure and ground state.", "The ground state's two gaps alone don't show whether spin–orbit coupling has inverted the bands.", "Without spin–orbit coupling, the gap in r²SCAN+rVV10 of a compound of Pb, Bi or Po can be far wider than the real one, as it is in PbTe and Bi₂Te₃.", "With spin–orbit coupling a gap in r²SCAN+rVV10 is usually too narrow, unless the bands are inverted, so it needn't be nearer the real one than the gap without."], "caution": "Some of these results are doubtful; see the notes after them.", "values": {"refractive_index_at_long_wavelengths": 4.13, "electronic_permittivity": 17.0, "refractive_index_at_589_nm": 5.95, "refractive_index_at_589_nm_by_polarisation": {"across c": 6.21, "along c": 5.42}, "birefringence_at_long_wavelengths": 0.085, "birefringence_at_589_nm": 0.782, "abbe_number": null, "onset_of_direct_absorption_at_1_per_μm_eV": 1.19, "onset_above_band_gap_eV": 0.32, "onset_of_direct_absorption_at_10_per_μm_eV": 1.81, "direct_absorption_at_589_nm_per_μm": 24, "efficiency_of_an_ideal_solar_cell_0.5_μm_thick_by_direct_absorption_percent": 23.0}, "structure": {"cell": {"a": 4.243, "c": 61.252}, "sites": [["Pb", "3a", 0, 0, 0], ["Pb", "6c", 0, 0, 0.2737], ["Bi", "6c", 0, 0, 0.4535], ["Se", "6c", 0, 0, 0.0891], ["Se", "6c", 0, 0, 0.1889], ["Se", "6c", 0, 0, 0.363]], "relaxed_in": "r²SCAN+rVV10", "starting_structure": "a calculated one, made by putting other elements into a structure from the Materials Project or the Crystallography Open Database and relaxing it with the learned potential PET-OMat"}, "ground_state": {"method": "r²SCAN+rVV10", "program": "dft", "energy_above_hull_meV_per_atom": 4, "magnetic_order": "none"}, "notes_on_the_results": {"notes": ["Spin–orbit coupling takes much of HSE06's gap, so this spectrum, which lacks it, may be far from the real one.", "Every transition is moved up by 0.16 eV, which makes the least direct gap 0.87 eV, as in HSE06. That is also its band gap.", "The transition across r²SCAN+rVV10's least direct gap, at the zone-boundary point k = (0, 0, 1.5), is weak: its Kane energy 2|p|²/m is 0.60 eV, as a mean over polarisations (0.00 across c and 1.8 along c). The first transition at that point whose mean Kane energy is 1 eV or more lies 1.09 eV higher.", "Direct absorption that is under 1 per μm, but can still matter in a thick piece, begins at the least direct gap of 0.87 eV.", "Some polarisation reaches 1 per μm at 1.05 eV, and at 1.22 eV all of them do, a spread of 0.17 eV. By axis, it is first reached at 1.22 eV across c and 1.05 eV along c.", "Up to 8 eV, the mean ε₂, smoothed by 0.1 eV, has a peak of 46 at 2.9 eV.", "Light of 589 nm lies above the direct gap, so the index there is the real part of a complex one, which we haven't tested and which can change fast with the wavelength. The mean index rises by 0.5709 from 656 to 486 nm, for an Abbe number of 8.7, which doesn't count, since the crystal absorbs at or near those wavelengths.", "Sunlight (AM1.5G) offers 52.1 mA/cm² above the band gap of 0.87 eV, of which a film 500 nm thick on a mirror, with no reflection at its front, absorbs 43.3. With only the radiative loss of a perfect absorber with that gap, a film's efficiency would be 23.0%.", "Spin–orbit coupling, which is left out, narrows the least direct gap by 0.60 eV, and may move the onsets by as much. A solar cell's efficiency could be far from this one.", "Spin–orbit coupling may invert these bands, which would make this spectrum's edge false."]}, "run_times": {"this_property": ["HSE06 single point with band energies (11 atoms, 49 k-points, bands at 4 k-points): 25 s on 16 vCPUs (AMD EPYC).", "r²SCAN+rVV10 single point with independent-particle optics (11 atoms, 169 k-points, 141 bands, k·p interpolation between the k-points): 1.7 min on 4 vCPUs (Intel Xeon).", "r²SCAN+rVV10 single point with independent-particle optics (11 atoms, 169 k-points, 1 k-point for the optics, 18 empty bands): 63 s on 4 vCPUs (Intel Xeon).", "Together these used 18 vCPU-minutes."]}}